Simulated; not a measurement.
{"formula": "TiBrCl", "space_group": "Pmn2_1", "property": "effective masses", "method": {"name": "r²SCAN+U+rVV10 without spin–orbit coupling or phonons, as the bare bands' conductivity masses, averaged over each edge's carriers at 300 K", "program": "The DFT code and BoltzTraP2 26.3.1"}, "notes": ["The layers lie in the ab plane.", "A carrier's mass is the harmonic mean over directions.", "The distance to the next band is the least at one k-point, among the states within 0.1 eV of the edge.", "The moments are held in their order, which a real crystal may have lost at 300 K. Another order, even of nearly the same energy, can halve or double a heavy mass.", "Values are capped at 50 mₑ. A heavier mass is only rough, and the interpolation's noise can make it far too light.", "These masses can depend strongly on the U, and with the same U two codes differed by a quarter in one of our tests. Real carriers in such a crystal may hop as small polarons, which are left out.", "The remaining notes are on the crystal's structure and ground state.", "In our tests on five chlorides and bromides, the gap in r²SCAN with a U was up to 1.5 eV too narrow.", "r²SCAN+U+rVV10 can choose the wrong magnetic order, or give one to a crystal that really has none."], "caution": "Some of these results are doubtful; see the notes after them.", "values": {"electron_mass_mₑ": 6.1, "electron_masses_by_direction_mₑ": {"along a": 3.5, "along b": 4.8, "along c": "over 50"}, "electron_mass_within_layers_mₑ": 4.1, "electron_density_of_states_mass_mₑ": 7.4, "effective_density_of_conduction_states_at_300_K_per_cm3": 5e+20, "distance_to_the_next_conduction_band_of_its_spin_eV": 0.0, "hole_mass_mₑ": 13, "hole_masses_by_direction_mₑ": {"along a": 7.0, "along b": 10, "along c": "over 50"}, "hole_mass_within_layers_mₑ": 8.4, "hole_density_of_states_mass_mₑ": 19, "effective_density_of_valence_states_at_300_K_per_cm3": 2e+21, "distance_to_the_next_valence_band_of_its_spin_eV": 0.0}, "structure": {"cell": {"a": 3.793, "b": 6.575, "c": 12.294}, "sites": [["Ti", "2a", 0, -0.0985, -0.0014], ["Ti", "2a", 0, 0.5981, 0.5], ["Br", "2a", 0, 0.2663, 0.3709], ["Br", "2a", 0, 0.9332, 0.6269], ["Cl", "2a", 0, 0.2345, 0.89], ["Cl", "2a", 0, 0.5715, 0.1092]], "relaxed_in": "r²SCAN+U+rVV10 (U = 1.4 eV on Ti)", "starting_structure": "a calculated one from the Open Quantum Materials Database"}, "ground_state": {"method": "r²SCAN+U+rVV10", "program": "dft", "energy_above_hull_meV_per_atom": 6, "magnetic_order": "antiferromagnetic"}, "notes_on_the_results": {"notes": ["Electrons: 3.55 mₑ along a, 4.81 along b and 490 along c, with a harmonic mean of 6.11. Within the layers the mass runs from 3.55 mₑ along a to 4.81 along b, with a harmonic mean of 4.09. Their density-of-states mass, with all bands and valleys, is 7.38 mₑ. At the edge's own wavevector, the next band of its spin lies 0.01 eV higher. Among the states within 0.1 eV of the edge, that vertical distance falls to zero.", "Holes: 7.00 mₑ along a, 10.5 along b and 610 along c, with a harmonic mean of 12.5. Within the layers the mass runs from 7.00 mₑ along a to 10.5 along b, with a harmonic mean of 8.41. Their density-of-states mass, with all bands and valleys, is 18.7 mₑ. At the edge's own wavevector, the next band of its spin lies 0.02 eV lower. Among the states within 0.1 eV of the edge, that vertical distance falls to zero.", "The magnetic cell is twice as large as the crystal's primitive cell. That folds the bands, so the next band can be the same one, brought from another wavevector.", "The remaining notes are on the crystal's structure and ground state.", "The crystal's relaxation moved far from the starting structure."], "on_the_method": {"known_error": "We have no test on magnets or on bands as narrow as its electrons' and holes', whose masses depend strongly on the functional and the U, and whose real carriers often hop as small polarons."}}, "run_times": {"this_property": ["r²SCAN+U+rVV10 single point with band energies, 5 runs (24 atoms, 60 k-points, spin-polarised): from 46 s (bands at 34 k-points) to 5.7 min (bands at 320 k-points) on 16 vCPUs (Intel Xeon), summing to 18 min.", "BoltzTraP2, band interpolation and Boltzmann transport (24 atoms, 24 bands, 488 irreducible k-points): 9 s on 4 vCPUs (Intel Xeon).", "Together these used 4.8 vCPU-hours."]}}